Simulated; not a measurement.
{"step": "(CH3)2NNH2* → CH3N(CH2)NH2* + H*", "covered_by": "(MeCp)*, 3 in the cell, or 1.9 a nm²", "abbreviations": {"MeCp": "methylcyclopentadienyl, C6H7"}, "face": "Ru(0001)", "about": "Part of a network of reactions for the thermal atomic layer deposition of Ru on itself. The slab was cut from the crystal at rev-vdW-DF2's lattice (a = 2.711, c = 4.276 Å), and is 6.4 Å thick, with its lowest 50% of atoms held. In rev-vdW-DF2's tests of this slab with Cl, CO and an adatom, a finer k-mesh than the energies' moved an energy of adsorption by up to 0.01 eV (0.5%), a wider cell (where the site was the same) by 0.01 eV (0.6%), and more held layers by 0.07 eV (3.3%), where the percentages are of those energies' mean size.", "method": "Plane-wave PAW DFT in our DFT code. rev-vdW-DF2 made the structures and vibrations, from starts that learned potentials proposed, and r²SCAN+rVV10, optB88-vdW and RPBE are single points on those structures. optB88-vdW is close kin to rev-vdW-DF2, so their agreement shows little. RPBE has no dispersion, so it binds large fragments too weakly, to the slab and to each other. A star marks what is adsorbed. Energies are electronic, with no zero-point energy unless they say so. PET-MAD ran with D3 dispersion. The slab is Ru100, with its lowest 50 atoms held, in a cell of 1.59 nm² by 25 Å, with a dipole correction. Its k-mesh is 2×2 shifted for structures and 3×3 shifted for energies, which are extrapolated from a Gaussian smearing of 0.2 eV. Each energy had a search for lower electronic states. rev-vdW-DF2's also tested for a magnet, and the other methods have spin only where it found one. In a bond or a structure the slab's atoms are marked (s) and the layer's (l), and z is from the slab's highest atom under the layer alone. Atoms count as bonded within 1.22 times the sum of their covalent radii plus 0.1 Å, and hollows of different stacking aren't told apart. Wavenumbers are with the slab held still, so by the reduced mass the stretch of a bond to one of its atoms is too low, by up to about half where that atom is much the lighter. The layer is held still too, so the stretch of a heavy atom's bond to one of its light atoms can be several times too low. The layer's copies are spectators, and whatever the equation names is added to them. Every structure has that same count, which stay whole on the slab but are arranged anew, and its energy is taken against the layer alone, as its own search arranged it, which needn't be the lowest way. What is added can squeeze the spectators into the rest of a small cell, which can cost more than on a wide face at this coverage. Only a metal atom that is added, bare or in a complex, may bond to spectators, and not if one of its ligands is their like. Any other bond to one counts as another species, and so as another step. Whether such a layer would form, or last at a process's temperature, isn't tested here. Each reactant and product is at its lowest found, in a cell of its own with the whole layer.", "the_layer_alone_in_rev-vdW-DF2": {"copies_by_their_bonds": {"C to 1 Ru (×5)": 2, "C to 1 Ru (×4); C to 2 Ru": 1}}, "search": "The learned potential PET-MAD began 18 scans and 40 guesses with the bonds half made, tried tops in 64 further arrangements of the spectators, and refined the lowest. DFT tried 3 of its lowest paths, and a lower one may exist. Moves between sites, of the spectators too, are taken to be faster than the step.", "known_errors": ["Against 15 barriers of small molecules on Ru, Rh, Ir and NiAl, derived from measurements (three are those of functionals that match molecular beams, one of them RPBE), the mean absolute error was 0.41 eV (46% of the mean size) in rev-vdW-DF2, 0.50 (55%) in r²SCAN+rVV10, 0.35 (39%) in optB88-vdW and 0.16 (18%) in RPBE. On average rev-vdW-DF2 put the 7 from the gas 0.56 eV (77%) too low, the 5 splittings on the surface 0.29 eV (31%) too low and the 3 recombinations 0.28 eV (22%) too high. In rev-vdW-DF2, 29 differences between them of over 0.2 eV (0.87 on average) were 58% off, and 86% had the right sign. So rev-vdW-DF2 missed our pass mark (0.2 eV and 25%, with differences under 50% off and 85% right in sign). RPBE met it. Trends between faces are barely tested. No measured case had a halogen, a precursor or a large ligand, or was on Mo or a silicide.", "That check is of clean faces. Among spectators only two values were checked, water's binding among O on Ru and CO's barrier to burning among O on Rh (with 0.44 of a layer, against the measured 0.5), and the mean absolute error was 0.18 eV (20% of the mean size) in rev-vdW-DF2, 0.33 (37%) in r²SCAN+rVV10, 0.18 (21%) in optB88-vdW and 0.27 (30%) in RPBE. These are too few for a pass.", "A lower arrangement may exist. A fragment that is no step's reactant has seldom had such a start.", "Of 161 random states and tops on covered faces, a search twice as long from another seed found one lower by over 0.1 eV for 29 (18%), by 1.12 eV at most, and only a higher one for 25. It found one for 1 of the 2 that had none.", "In 14 random cases with no spin in the narrower cells, VASP's r²SCAN+rVV10 gave the saddles' heights over their two ends within 0.008 eV of this program's on average (1.0% of their mean size), and 0.04 eV at worst."], "outcome": "The top is a saddle that was converged on DFT's forces, with a negative curvature along its mode. DFT relaxations from its two sides gave the structures before and after it. Those could stop at 0.05 eV/Å, so either may be a shelf and no true minimum.", "top_above_the_reactants_eV": {"covered": {"rev-vdW-DF2": 0.57, "r²SCAN+rVV10": 0.58, "optB88-vdW": 0.7, "RPBE": 0.78, "range": "0.21 eV, 32% of their mean size (0.13 eV without RPBE)"}, "clean": {"rev-vdW-DF2": 0.55, "r²SCAN+rVV10": 0.54, "optB88-vdW": 0.66, "RPBE": 0.7}}, "top_above_the_free_molecule_eV": {"covered": {"rev-vdW-DF2": -0.7, "r²SCAN+rVV10": -0.92, "optB88-vdW": -0.62, "RPBE": 0.97, "range": "1.89 eV, 236% of their mean size (0.30 eV without RPBE)", "signs": "differ, but only by RPBE's"}, "clean": {"rev-vdW-DF2": -1.26, "r²SCAN+rVV10": -1.52, "optB88-vdW": -1.15, "RPBE": 0.21}}, "rise_of_the_top_from_the_clean_face_eV": {"rev-vdW-DF2": 0.56, "r²SCAN+rVV10": 0.61, "optB88-vdW": 0.52, "RPBE": 0.76, "range": "0.24 eV, 39% of their mean size (0.09 eV without RPBE)", "signs": "agree"}, "rates": {"about": "By transition-state theory, at kT/h over the highest in free energy of the top and the two sides, with no tunnelling, diffusion or count of equivalent paths. Where two fragments meet, a constant is per site, and is to be multiplied by both coverages. The adsorbate's atoms vibrate harmonically on a rigid slab, with imaginary modes and those under 50 cm⁻¹ raised to that, which understates the entropy of what is loosely bound. They leave out the layer's own vibrations and the entropy of its arrangements. The products apart have no energy here, so no rise to them is counted.", "°C": [200, 300, 400], "forward": {"rev-vdW-DF2_zero_point_change_to_the_top_eV": -0.15, "rev-vdW-DF2_prefactor_over_the_top_at_300_°C_per_s": "2.9e+12", "log10_rate_constant_per_s": {"rev-vdW-DF2": [7.9, 8.7, 9.3], "r²SCAN+rVV10": [7.9, 8.7, 9.3], "optB88-vdW": [6.6, 7.7, 8.4], "RPBE": [5.7, 6.9, 7.8], "range": [2.2, 1.8, 1.5], "range_without_RPBE": [1.3, 1.0, 0.9]}}, "from_the_gas": {"about": "Of an ideal gas that is trapped at every collision, and then either leaves or takes this step, on 15 sites a nm². It assumes a free way to where the path begins, which may be a ready hole in the layer, so the real chance may be orders of magnitude lower.", "collisions_per_site_and_s_at_10_Pa": [10000.0, 9500.0, 8700.0], "log10_chance_per_collision_if_the_way_in_is_free": {"rev-vdW-DF2": [0.0, 0.0, -0.1], "r²SCAN+rVV10": [0.0, 0.0, 0.0], "optB88-vdW": [0.0, -0.1, -0.4], "RPBE": [-15.1, -13.4, -12.1], "range": [15.1, 13.4, 12.1], "range_without_RPBE": [0.0, 0.1, 0.4]}}}, "in_rev-vdW-DF2": {"apart": {"(CH3)2NNH2*": "N to 1 Ru (×2)", "H*": "H to 3 Ru"}, "along_the_path": {"before": {"eV_against_the_top_on_the_structures_mesh": -0.59, "parting_C6–H7_Å": 1.11, "bonded": "N to 1 Ru (×2)"}, "top": {"eV_against_the_top_on_the_structures_mesh": 0.0, "parting_C6–H7_Å": 1.41, "bonded": "N to 1 Ru (×2); C to 1 Ru; H to 1 Ru"}, "after": {"eV_against_the_top_on_the_structures_mesh": -0.65, "parting_C6–H7_Å": 2.25, "bonded": "N to 1 Ru (×2); C to 1 Ru; H to 3 Ru"}}, "at_the_top": {"bonds_to_the_slab_Å": {"N5–Ru(s)": [2.32], "C6–Ru(s)": [2.32], "H7–Ru(s)": [1.71], "N10–Ru(s)": [2.2]}, "own_bonds_Å": {"C1–N5": 1.48, "N5–C6": 1.48, "N5–N10": 1.46}, "bader_charge_e": -0.04, "bader_charges_e": {"C1": 0.29, "N5": -0.64, "C6": 0.13, "N10": -0.68}, "work_function_eV": {"the_layer_alone": 3.84, "with_it": 3.29}, "wavenumbers_cm-1": "843i 104 134 157 206 264 292 355 427 467 482 569 602 740 790 931 1021 1042 1104 1113 1168 1229 1274 1376 1402 1416 1434 1533 1752 2886 2920 2972 2997 3035 3141 3231", "to_the_nearest_spectators_Å": ["H8–H(l) 2.10", "H9–H(l) 2.43", "N10–H(l) 2.95"], "structure_Å": "C1 0.00 0.00 3.22; H2 -0.45 0.33 4.18; H3 0.99 0.45 3.08; H4 0.11 -1.09 3.21; N5 -0.86 0.38 2.08; C6 -2.22 -0.17 2.15; H7 -2.47 -1.17 1.19; H8 -2.21 -1.00 2.87; H9 -2.95 0.57 2.52; N10 -1.00 1.83 1.99; H11 -0.05 2.24 2.09; H12 -1.60 2.17 2.77; Ru(s) -0.14 -0.09 -0.07; Ru(s) -2.85 -0.10 -0.09; Ru(s) -1.48 2.25 -0.11; H(l) -3.95 -2.16 2.63; H(l) -4.97 1.90 2.27; H(l) -1.17 4.76 2.30"}}, "notes": ["Some of the clean face's values are from a cell of another width.", "In RPBE the reactant lies above the free molecule at this structure, so barriers and rates from that state mean little there."], "doubts": ["The barrier to getting through the layer from the gas has no estimate here, and may be what limits this step."], "run_times": ["a search for a fragment's layers with the learned potential PET-MAD (217 atoms): 6,153 s on 16 vCPUs (AMD EPYC).", "anneals by molecular dynamics, and relaxations with a learned potential, and not DFT (139 atoms): 61 s on one shared H100.", "relaxations with a learned potential, and not DFT (139 atoms): 2 s on one shared H100.", "rev-vdW-DF2 relaxation of a slab in our DFT code, 4 runs (139 atoms): 289 to 749 s each on 16 vCPUs (AMD EPYC).", "rev-vdW-DF2 single point on a slab in our DFT code, with a search for lower electronic states, 3 runs (139 to 151 atoms): 61 to 2,094 s each on 16 vCPUs (AMD EPYC, Intel Xeon).", "a search for a fragment's poses with the learned potential PET-MAD (112 atoms): 613 s on 16 vCPUs (AMD EPYC).", "a search for a step's saddles with the learned potential PET-MAD, 2 runs (112 to 151 atoms): 1,341 to 1,749 s each on 16 vCPUs (Intel Xeon).", "a search for a fragment's poses among spectators with the learned potential PET-MAD (151 atoms): 841 s on 16 vCPUs (Intel Xeon).", "rev-vdW-DF2 search for a saddle and its ends in our DFT code, with the learned potential PET-MAD choosing the steps (151 atoms): 2,348 s on 16 vCPUs (Intel Xeon).", "r²SCAN+rVV10 single point on a slab in our DFT code, with a search for lower electronic states, 2 runs (139 to 151 atoms): 347 to 630 s each on 16 vCPUs (AMD EPYC).", "optB88-vdW single point on a slab in our DFT code, with a search for lower electronic states, 2 runs (139 to 151 atoms): 117 to 186 s each on 16 vCPUs (AMD EPYC, Intel Xeon).", "RPBE single point on a slab in our DFT code, with a search for lower electronic states, 2 runs (139 to 151 atoms): 122 to 131 s each on 16 vCPUs (AMD EPYC).", "rev-vdW-DF2 force constants of an adsorbate by finite differences in our DFT code, 2 runs (151 atoms): 1,512 to 1,821 s each on 16 vCPUs (Intel Xeon)."]}